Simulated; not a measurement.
{"formula": "Pd3BiSb", "space_group": "C2/m", "property": "relaxed structure and formation energy", "method": {"name": "r²SCAN", "program": "dft", "known_error": "On compounds other than oxides and halides in our tests, it missed measured formation enthalpies by 0.06 eV per atom and volumes by 1.6% on average. Its competing phases and elements may have used any of our builds. Put on one zero, their energies agreed within 0.13 meV per atom in nine of ten, but about one magnetic run in fifty ended in another state."}, "notes": ["A learned potential took the relaxation's first steps, and DFT finished it. No distortion of lower symmetry was looked for, except any that an order of spins or orbitals brings, so the crystal may be unstable against one.", "The values with spin–orbit coupling rest on a further run, with no atom moved. All the others leave it out. In our tests on four compounds of Pb, formation energies lay 0.12 eV per atom below measured enthalpies on average without the coupling, and 0.03 below with it.", "The hull is built from a list of measured and predicted phases of these elements, in the same method. Most of those were relaxed by a learned potential and then loosely by DFT, which in a few left the potential's cell as it was.", "In our tests the cohesive energies of 22 transition metals missed by 0.4 eV per atom on average, and a compound carries its elements' errors in proportion.", "Without spin–orbit coupling, which lowers free atoms of Tl, Pb, Bi and Po, the cohesive energy is too high.", "The states at the Fermi level are averaged over about 0.1 eV.", "A label such as Pd1 counts that element's sites, in the structure's order.", "The formation energy is relative to fcc Pd (ferromagnetic in r²SCAN, unlike the real metal; the moments lower that metal by about 10 meV per Pd atom), rhombohedral Bi and rhombohedral Sb.", "Our list of phases has no other structure of this formula, so none was compared."], "values": {"formation_energy_eV_per_atom": -0.304, "energy_above_hull_meV_per_atom": 83, "cohesive_energy_eV_per_atom": 3.73, "band_gap_eV": 0.0, "states_at_fermi_level_per_eV_per_atom": 0.4, "unenhanced_sommerfeld_coefficient_mJ_per_K2_per_mol_of_atoms": 0.94, "density_g_per_cm3": 11.02, "volume_Å3_per_atom": 19.58, "magnetic_order": "none", "formation_energy_with_spin_orbit_eV_per_atom": -0.272, "band_gap_with_spin_orbit_eV": 0.0, "states_at_fermi_level_with_spin_orbit_per_eV_per_atom": 0.41, "dimensions_of_bonding": 3, "is_polar": false, "nearest_neighbours_Å": {"Pd–Sb": 2.64, "Pd–Bi": 2.93}, "neighbours": {"Pd1": "2 Sb at 2.64 and 2.66 Å, 7 Pd (2 at 2.83, 3 at 2.96 and 2 at 3.03 Å) and 2 Bi at 3.01 Å", "Pd2": "2 Sb at 2.66 and 2.67 Å, 6 Pd at 2.83 to 3.07 Å and 3 Bi (1 at 2.93, 1 at 2.98 and 1 at 3.03 Å)", "Bi": "8 Pd at 2.93 to 3.03 Å and 1 Bi at 3.41 Å", "Sb": "6 Pd (1 at 2.64, 3 at 2.66 and 2 at 2.67 Å) [distorted trigonal prism]"}, "shortest_distances_of_other_pairs_Å": {"Sb–Sb": 3.43, "Bi–Sb": 3.77}, "lowest_mixture_of_other_formulas": [{"formula": "Pd3Bi2Sb", "space_group": "Cmcm", "share_of_atoms": 0.48, "formation_energy_eV_per_atom": -0.345, "structure_is_from": "Alexandria"}, {"formula": "Pd8Sb3", "space_group": "R-3c", "share_of_atoms": 0.44, "formation_energy_eV_per_atom": -0.45, "structure_is_from": "the Materials Project"}, {"formula": "PdBi", "space_group": "P6_3/mmc", "share_of_atoms": 0.08, "formation_energy_eV_per_atom": -0.298, "structure_is_from": "the Materials Project"}], "energy_above_that_mixture_meV_per_atom": 83}, "structure": {"cell": {"a": 10.348, "b": 6.011, "c": 6.565, "beta": 106.45}, "sites": [["Pd", "4i", 0.0553, 0, 0.3152], ["Pd", "8j", 0.1872, 0.2556, 0.6756], ["Bi", "4i", 0.4396, 0, 0.7163], ["Sb", "4i", 0.17, 0, -0.0001]], "relaxed_in": "r²SCAN", "before_relaxation": {"source": "a calculated one from the Alexandria database", "space_group": "C2/m", "cell": {"a": 10.335, "b": 6.061, "c": 6.656, "beta": 106.51}, "sites": [["Pd", "4i", 0.0562, 0, 0.3149], ["Pd", "8j", 0.1854, 0.2564, 0.6733], ["Bi", "4i", 0.4397, 0, 0.7222], ["Sb", "4i", 0.1715, 0, 0.0002]]}}, "notes_on_the_results": {"notes": ["No lower state came from starting with parallel spins."]}, "run_times": {"relaxation_and_ground_state": ["The learned potential PET-MAD, first guess at the structure, which DFT may not use (10 atoms): 10 s on 4 vCPUs (Intel Xeon).", "r²SCAN single point, 2 runs (10 atoms): 25 s (48 k-points, spin-polarised) and 31 s (180 k-points, light settings) on 4 vCPUs (Intel Xeon).", "r²SCAN single point, 3 runs (10 atoms): from 9 s (180 k-points, spin-polarised, light settings) to 32 s (480 k-points) on 16 vCPUs, summing to 72 s.", "r²SCAN relaxation, 2 runs (10 atoms, 5 steps): 14 s (200 k-points) and 15 s (480 k-points) on 16 vCPUs (AMD EPYC).", "r²SCAN single point with band energies (10 atoms, 245 k-points, bands at 334 k-points): 13 s on 16 vCPUs (AMD EPYC).", "r²SCAN single point with density of states (10 atoms, 100 k-points, 800-point k-mesh for the density of states): 7 s on 16 vCPUs (AMD EPYC).", "r²SCAN+SOC single point with density of states (10 atoms, 100 k-points, 800-point k-mesh for the density of states): 59 s on 16 vCPUs (Intel Xeon).", "Together these used 52 vCPU-minutes."]}}